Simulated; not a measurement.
{"formula": "ScGe2TaO8", "space_group": "I-4m2", "property": "Seebeck coefficient against doping and temperature", "of": {"carriers": "holes"}, "method": {"name": "Boltzmann equation at a constant relaxation time, on HSE06's bands with spin–orbit coupling", "program": "The DFT code and BoltzTraP2 26.3.1", "known_error": "In our only tests with gaps over 1 eV in r²SCAN, on three oxides and TiCoSb, whose gaps reach 2.2 eV, it fell short of all 14 measured coefficients, typically by a third. Our tests had bands that were fitted to HSE06's levels at fewer k-points."}, "notes": ["Each mass is that of one parabolic band with as many holes and the same conductivity or Seebeck coefficient.", "The values without an axis are for grains of all orientations side by side.", "While one sign of carrier conducts, the coefficient depends on how the relaxation time changes with energy, and not on its length. The second set of values has scattering in proportion to the density of states, which in doped crystals missed measurements by more, nearly always falling short, and sometimes had the wrong sign.", "Doping only moves the Fermi level in the static crystal's bands, which is crude at 10²¹ per cm³. Phonon drag and polarons are left out, and whether the crystal can be so doped or so heated isn't calculated.", "The remaining notes are on the crystal's structure and ground state.", "In a wide-gap oxide of Ti, V, Nb, Ta, Mo or W, the gap in r²SCAN is typically 0 to 15% below the measured edge of absorption, by our tests."], "caution": "Some of these results are doubtful; see the notes after them.", "values": {"net_doping_per_cm3": [1e+18, 1e+19, 1e+20, 1e+21], "seebeck_coefficient_microvolt_per_K": {"300 K": [728, 530, 335, 159], "600 K": [825, 626, 429, 236], "900 K": [870, 672, 474, 277]}, "seebeck_coefficient_with_scattering_by_density_of_states_microvolt_per_K": {"300 K": [645, 447, 254, 100], "600 K": [754, 556, 359, 175], "900 K": [813, 615, 417, 225]}, "seebeck_coefficient_by_axis_microvolt_per_K": {"a": {"300 K": [720, 522, 328, 155], "600 K": [817, 619, 421, 229], "900 K": [862, 663, 465, 269]}, "c": {"300 K": [762, 563, 366, 176], "600 K": [850, 652, 454, 259], "900 K": [895, 696, 498, 301]}}, "conductivity_over_relaxation_time_1e18_per_ohm_m_s": {"300 K": [0.0099, 0.099, 0.99, 9.7], "600 K": [0.0088, 0.087, 0.87, 8.5], "900 K": [0.0075, 0.075, 0.75, 7.3]}, "conductivity_over_relaxation_time_by_axis_1e18_per_ohm_m_s": {"a": {"300 K": [0.012, 0.12, 1.2, 11], "600 K": [0.01, 0.1, 1.0, 9.7], "900 K": [0.0084, 0.084, 0.84, 8.1]}, "c": {"300 K": [0.0054, 0.054, 0.55, 6.2], "600 K": [0.006, 0.06, 0.6, 6.0], "900 K": [0.0058, 0.058, 0.58, 5.8]}}, "fermi_level_below_the_valence_band_top_eV": {"300 K": [-0.15, -0.09, -0.03, 0.05], "600 K": [-0.36, -0.24, -0.12, 0.01], "900 K": [-0.6, -0.42, -0.24, -0.06]}, "conductivity_mass_in_electron_masses": {"300 K": [2.9, 2.9, 2.9, 2.9], "600 K": [3.2, 3.2, 3.2, 3.3], "900 K": [3.7, 3.7, 3.8, 3.9]}, "seebeck_mass_in_electron_masses": {"300 K": [6.2, 6.2, 6.3, 6.7], "600 K": [6.5, 6.5, 6.5, 6.5], "900 K": [6.2, 6.2, 6.2, 6.1]}, "highest_power_factor_over_relaxation_time_1e10_W_per_m_K2_s": {"300 K": 25, "600 K": 47, "900 K": 56}, "doping_at_that_power_factor_per_cm3": {"300 K": 1e+21, "600 K": 1e+21, "900 K": 1e+21}, "seebeck_coefficient_at_that_power_factor_microvolt_per_K": {"300 K": 159, "600 K": 236, "900 K": 277}, "gap_of_these_bands_eV": 5.55}, "structure": {"cell": {"a": 6.572, "c": 6.209}, "sites": [["Sc", "2a", 0, 0, 0], ["Ge", "2b", 0, 0, 0.5], ["Ge", "2c", 0, 0.5, 0.25], ["Ta", "2d", 0, 0.5, 0.75], ["O", "8i", 0.1965, 0, 0.3125], ["O", "8i", 0.3163, 0, 0.9526]], "relaxed_in": "r²SCAN", "starting_structure": "a calculated one from the Alexandria database"}, "ground_state": {"method": "r²SCAN", "program": "dft", "energy_above_hull_meV_per_atom": 76, "magnetic_order": "none"}, "notes_on_the_results": {"notes": ["HSE06's levels were calculated at every k-point. A rough fit to them, from r²SCAN's bands, served only to choose the first of those k-points.", "The bands have a gap of 5.55 eV, against a gap of 4.33 eV in r²SCAN with spin–orbit coupling.", "Within 0.3 eV of their top, the valence bands have maxima at Γ (one valley), at the zone-boundary point k = (0.5, 0, 0.5) (4 valleys, 0.04 eV lower), at Γ (one valley, 0.13 eV lower), at Γ (one valley, 0.16 eV lower) and further off at other points. Here k is in the reciprocal axes of the conventional cell. Valleys with a barrier of under 15 meV between them count as one. Where two bands cross, the interpolation can make the crossing look like a valley.", "The sums count the calculated bands' states within 1.2 eV of the band edges, with BoltzTraP2's limit on the Fermi function's argument (fd._FD_XMAX) set to 60. For the second set, our script finds the mean squared velocity at each energy in bins of 0.005 meV, on up to eight randomly shifted k-meshes.", "BoltzTraP2 interpolated the bands from 147 k-points that symmetry leaves distinct, and misses further points near the edges by about 1 meV. As a check, the sums were repeated with those further points in the interpolation, with other random shifts. That changes the given tables of Seebeck coefficients and conductivities by 1% or less, with a coefficient's size taken as at least 86 μV/K and at most 500.", "The highest power factor is sought among the dopings of 10¹⁷ to 10²¹ per cm³ that give the coefficient the carriers' own sign, and leave the Fermi level within 0.5 eV of the gap. At 300, 600 and 900 K it is still rising at one of those limits."]}, "run_times": {"this_property": ["r²SCAN+SOC single point with band energies, 3 runs (12 atoms, 4×4×4 k-mesh): from 15 s (bands at 36 k-points) to 29 s (bands at 27 k-points) on 16 vCPUs (Intel Xeon), summing to 64 s.", "r²SCAN+SOC single point with band energies, 3 runs (12 atoms, 4×4×4 k-mesh): from 23 s (bands at 4 k-points) to 26 s (bands at 6 k-points) on 4 vCPUs (Intel Xeon), summing to 73 s.", "Gaussian-process model of a hybrid's correction to the bands, 3 runs: 1 to 2 s each on 4 vCPUs, summing to 4 s.", "HSE06+SOC single point with band energies, 2 runs (12 atoms, 3×3×3 k-mesh, light settings): 67 s (bands at 22 k-points) and 2.1 min (bands at 18 k-points) on 16 vCPUs (Intel Xeon).", "HSE06+SOC single point with band energies (12 atoms, 3×3×3 k-mesh, bands at 205 k-points, light settings): 17 min on 16 vCPUs (Intel Xeon).", "BoltzTraP2, band interpolation and Boltzmann transport, 2 runs (12 atoms, 24 bands): 76 s (147 irreducible k-points) and 81 s (187 irreducible k-points) on 4 vCPUs (AMD EPYC).", "BoltzTraP2, band interpolation and search for valleys (12 atoms, 24 bands, 147 irreducible k-points): 5 s on 4 vCPUs (AMD EPYC).", "Together these used 6.0 vCPU-hours."]}}